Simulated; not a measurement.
{"material": "amorphous SiO₂/largely crystalline HfO₂ with an oxide layer of 75% Ga and 25% Be", "family": "dipole layers between amorphous silica and largely crystalline hafnia", "design": {"dopant": "Be", "codopant": "Ga", "share": 75}, "added_cations_1e14_per_cm2": {"Be": 1.81, "Ga": 5.44}, "method": "Learned potentials made this structure. NEP89 quenched the two films, and PET-MAD relaxed them, and then, with every mass set to 25 u, melted the middle of the stack at 5000 K, held it at 3200 K for 4.5 ps, cooled it to 1400 K in 9 ps and then to 100 K, and relaxed it. r²SCAN at 500 eV (PAW, Γ point, dipole correction) then relaxed it for up to 12 steps, towards 0.12 eV/Å. Atoms tagged 0 stayed where the potentials put them, and those tagged 2 moved as one body. The undoped stacks' and crystalline oxides' values were calculated beforehand in the DFT code, with the same PAW files. A threshold shift is the vacuum step of a blank, which is the same stack with a layer of HfO₂, less this stack's.", "check_against_measurements": "This method missed its check: for six elements, differences between mean shifts were 0.32 V off, where 0.25 was allowed and predicting no change gives 0.44. That supports a large change's direction, and not its size. The other quantities are unchecked. No measured shift was compared for Be. No measured shift was compared for Ga.", "limits": "There is no silicon channel, gate metal or fixed charge, and the layer was put at the interface by hand. The potentials have no explicit long-range electrostatics. PET-MAD's energies favour large dipoles more than r²SCAN's do, so it probably exaggerates differences between layers. The slab's free faces can set its gap. The melt's height is fixed by an assumed volume for each oxide, which the added thickness mostly repeats.", "note": "This is one small glass. Its step scatters from glass to glass by 0.6 to 1.2 V, depending on the layer, so only the mean of many is a prediction. A state's shares are as the DFT code divides it among the atoms, and another division would give other shares.", "zero_of_the_shifts": "The blank only adds HfO₂ to HfO₂, which should shift nothing, yet its vacuum step lies 0.26 ± 0.05 V from that of the stack with no layer, for an unknown cause. So the zero of these shifts is unsure by about that much, and those from the blank were mostly more negative than the measured ones.", "threshold_shift_of_all_cells_V": {"mean": 0.163, "standard_error": 0.08, "cells": 128, "mean_from_the_stack_with_no_layer": 0.428}, "r2SCAN": {"vacuum_step_hafnia_less_silica_eV": -1.6, "slab_gap_eV": 4.063, "highest_filled_state_shares": {"O": 0.94, "Si": 0.0, "Hf": 0.02, "Ga": 0.03, "Be": 0.0}, "lowest_empty_state_shares": {"O": 0.45, "Si": 0.0, "Hf": 0.55, "Ga": 0.01, "Be": 0.0}, "threshold_shift_V": 0.248, "largest_force_left_eV_per_angstrom": 0.085, "dopants": {"Be": {"effective_coordination_number": 2.97, "oxygen_bond_angstrom": 1.547, "share_of_its_oxygens_on_Si": 0.4, "share_of_its_oxygens_on_Hf": 0.4}, "Ga": {"effective_coordination_number": 4.06, "oxygen_bond_angstrom": 1.869, "share_of_its_oxygens_on_Si": 0.16, "share_of_its_oxygens_on_Hf": 0.79}}, "Si_O_Si_bridges": 44, "oxygens_on_one_Si": 8, "O_O_bonds": 0}, "structure_from_the_learned_potentials": {"cell_angstrom": [10.5, 10.5, 28.0], "elements": "O O O O Si O O Si O Si O Si O O O O O Si Si O O Si Si Si O Si O O O Si O O O Si Si O O O Si O Si O O Si O Si O O Si O O O O O Si O O O O O O Si O Si Si O O O Si O O Si O O Hf O O O O O Hf O Hf Hf O O O Hf Hf O Hf Hf O O Hf Hf O O O O O O O O O Hf O O Hf Hf O O O O O O O Hf O O O Hf Hf Hf O Hf Hf O O O Hf O O O Hf O O O Hf O Hf O Hf O Ga O O Be O O O O O Ga O O Ga O Ga Ga O Be Ga", "tags": "1110101011001110101010100111111101010000011100000000000110011100111100011122121222121121222221111111221212212122121121211121112222122112211121221111111111111111111", "positions_angstrom": [[0.704, 7.833, 13.667], [7.502, 8.242, 9.511], [10.234, 0.897, 12.09], [5.884, 2.443, 5.474], [0.341, 2.215, 11.328], [0.564, 1.267, 5.389], [7.773, 1.846, 12.371], [8.22, 1.629, 8.274], [9.09, 6.278, 9.455], [3.182, 5.731, 10.208], [4.979, 0.571, 7.239], [3.121, 4.092, 7.656], [8.132, 10.212, 10.973], [0.252, 8.245, 9.913], [9.356, 4.542, 15.933], [8.508, 2.124, 5.234], [9.145, 6.513, 14.106], [9.2, 8.319, 5.851], [1.546, 7.968, 8.976], [8.0, 7.351, 5.245], [5.576, 0.936, 9.831], [5.835, 0.018, 8.492], [7.643, 8.687, 11.042], [1.862, 1.843, 8.751], [3.276, 1.653, 5.605], [4.238, 7.972, 8.991], [8.227, 2.208, 9.787], [3.515, 4.636, 9.111], [0.168, 6.08, 11.745], [0.112, 6.294, 13.355], [7.175, 4.246, 11.475], [1.864, 6.436, 9.519], [7.012, 6.582, 7.522], [9.91, 7.035, 10.656], [3.934, 6.487, 6.144], [2.882, 8.801, 9.349], [9.583, 1.3, 7.471], [5.411, 6.386, 5.449], [4.66, 1.943, 6.424], [0.157, 7.94, 5.202], [6.974, 6.236, 5.921], [1.706, 2.725, 11.999], [3.135, 1.661, 9.684], [8.132, 3.008, 11.211], [1.915, 0.639, 7.659], [9.534, 1.0, 5.867], [1.792, 3.168, 7.788], [2.84, 7.321, 5.284], [8.152, 7.243, 8.482], [7.395, 0.229, 8.086], [2.162, 9.77, 5.398], [4.149, 7.168, 7.585], [7.429, 4.682, 5.602], [3.195, 5.057, 6.369], [1.643, 8.293, 5.781], [4.366, 2.637, 11.699], [4.366, 6.867, 10.199], [9.048, 9.944, 5.6], [7.467, 2.858, 7.516], [8.876, 7.804, 11.658], [4.827, 8.143, 13.737], [4.281, 1.293, 10.747], [4.41, 3.12, 7.513], [1.981, 0.748, 6.014], [3.103, 3.478, 12.329], [0.603, 1.853, 9.767], [5.389, 9.031, 8.792], [3.082, 4.996, 11.656], [7.337, 3.072, 5.908], [9.196, 7.953, 7.454], [1.437, 8.235, 7.378], [8.671, 0.482, 12.287], [0.244, 9.835, 15.216], [0.632, 8.199, 19.15], [2.407, 0.647, 22.37], [0.655, 7.046, 22.794], [1.725, 4.344, 16.642], [2.411, 9.894, 20.786], [2.167, 9.698, 17.043], [5.908, 9.901, 20.783], [9.406, 0.648, 22.368], [5.908, 7.374, 20.983], [9.335, 8.005, 18.039], [5.907, 0.651, 22.367], [7.174, 0.848, 18.454], [9.279, 6.023, 18.137], [5.907, 2.124, 20.977], [9.288, 8.573, 14.536], [7.658, 8.488, 21.266], [7.658, 4.605, 22.74], [5.907, 5.9, 22.371], [0.659, 3.233, 21.268], [4.159, 4.605, 22.743], [0.574, 3.625, 19.174], [7.419, 5.22, 15.434], [1.861, 8.555, 15.222], [3.934, 0.018, 11.67], [2.674, 6.092, 18.485], [8.085, 1.54, 15.418], [8.455, 8.301, 16.244], [0.657, 4.603, 22.74], [9.408, 7.369, 20.974], [5.424, 9.394, 16.639], [7.66, 7.048, 22.793], [5.38, 0.643, 14.329], [7.658, 3.238, 21.266], [2.407, 7.366, 20.98], [7.648, 8.642, 19.056], [4.156, 8.486, 21.27], [9.023, 1.02, 18.98], [7.658, 9.856, 22.741], [0.656, 9.853, 22.737], [6.255, 6.467, 16.385], [2.408, 2.116, 20.979], [6.44, 6.102, 13.519], [4.198, 8.565, 19.101], [4.155, 7.046, 22.798], [5.999, 2.673, 18.063], [9.409, 2.119, 20.979], [6.932, 4.002, 16.92], [4.254, 3.412, 18.956], [2.443, 4.238, 18.592], [4.157, 3.237, 21.268], [4.181, 0.616, 16.19], [9.947, 10.119, 17.923], [0.731, 0.675, 16.609], [2.407, 5.897, 22.372], [5.907, 4.652, 20.785], [4.157, 1.796, 22.794], [4.159, 9.855, 22.743], [5.062, 7.739, 15.675], [7.656, 1.798, 22.792], [9.405, 9.897, 20.783], [2.52, 1.761, 16.435], [5.848, 9.715, 18.649], [9.408, 4.646, 20.782], [0.657, 1.795, 22.798], [0.959, 5.268, 14.254], [2.42, 7.999, 18.318], [8.407, 9.973, 13.515], [9.407, 5.899, 22.366], [4.704, 0.81, 18.181], [0.658, 8.483, 21.265], [2.41, 4.645, 20.787], [9.345, 4.421, 18.897], [3.224, 7.429, 16.259], [6.796, 3.791, 14.127], [6.687, 4.715, 12.836], [9.711, 3.373, 11.476], [9.94, 2.053, 17.519], [6.332, 8.432, 11.879], [0.578, 7.349, 16.511], [3.243, 3.482, 13.94], [1.987, 3.172, 15.191], [3.175, 9.934, 14.629], [0.432, 2.159, 15.072], [9.327, 2.72, 15.811], [5.34, 2.244, 16.192], [4.518, 9.94, 13.236], [0.434, 5.557, 16.059], [7.988, 3.118, 19.139], [5.916, 7.387, 12.878], [6.537, 2.044, 14.656]]}, "structure_after_r2SCAN": {"cell_angstrom": [10.5, 10.5, 28.0], "elements": "O O O O Si O O Si O Si O Si O O O O O Si Si O O Si Si Si O Si O O O Si O O O Si Si O O O Si O Si O O Si O Si O O Si O O O O O Si O O O O O O Si O Si Si O O O Si O O Si O O Hf O O O O O Hf O Hf Hf O O O Hf Hf O Hf Hf O O Hf Hf O O O O O O O O O Hf O O Hf Hf O O O O O O O Hf O O O Hf Hf Hf O Hf Hf O O O Hf O O O Hf O O O Hf O Hf O Hf O Ga O O Be O O O O O Ga O O Ga O Ga Ga O Be Ga", "tags": "1110101011001110101010100111111101010000011100000000000110011100111100011122121222121121222221111111221212212122121121211121112222122112211121221111111111111111111", "positions_angstrom": [[0.991, 7.955, 13.541], [7.526, 8.277, 9.505], [10.361, 0.991, 12.153], [5.884, 2.443, 5.474], [0.447, 2.291, 11.356], [0.564, 1.267, 5.389], [7.865, 1.891, 12.342], [8.22, 1.629, 8.274], [9.096, 6.285, 9.458], [3.218, 5.779, 10.17], [4.979, 0.571, 7.239], [3.121, 4.092, 7.656], [8.333, 10.267, 10.937], [0.255, 8.264, 9.91], [9.595, 4.678, 15.796], [8.508, 2.124, 5.234], [9.385, 6.722, 14.133], [9.2, 8.319, 5.851], [1.547, 7.996, 8.972], [8.0, 7.351, 5.245], [5.628, 0.966, 9.811], [5.835, 0.018, 8.492], [7.72, 8.786, 11.011], [1.862, 1.843, 8.751], [3.276, 1.653, 5.605], [4.234, 8.0, 8.968], [8.295, 2.226, 9.773], [3.529, 4.658, 9.097], [0.226, 6.147, 11.746], [0.331, 6.433, 13.343], [7.258, 4.306, 11.359], [1.892, 6.469, 9.498], [7.012, 6.582, 7.522], [9.914, 7.052, 10.656], [3.934, 6.487, 6.144], [2.886, 8.832, 9.337], [9.583, 1.3, 7.471], [5.411, 6.386, 5.449], [4.66, 1.943, 6.424], [0.157, 7.94, 5.202], [6.974, 6.236, 5.921], [1.82, 2.826, 11.986], [3.179, 1.713, 9.62], [8.217, 3.065, 11.162], [1.915, 0.639, 7.659], [9.534, 1.0, 5.867], [1.792, 3.168, 7.788], [2.84, 7.321, 5.284], [8.152, 7.243, 8.482], [7.395, 0.229, 8.086], [2.162, 9.77, 5.398], [4.149, 7.168, 7.585], [7.429, 4.682, 5.602], [3.195, 5.057, 6.369], [1.643, 8.293, 5.781], [4.46, 2.74, 11.58], [4.402, 6.912, 10.18], [9.048, 9.944, 5.6], [7.467, 2.858, 7.516], [8.864, 7.813, 11.642], [4.799, 8.229, 13.59], [4.321, 1.375, 10.681], [4.41, 3.12, 7.513], [1.981, 0.748, 6.014], [3.233, 3.579, 12.266], [0.648, 1.858, 9.805], [5.401, 9.036, 8.784], [3.138, 5.092, 11.626], [7.337, 3.072, 5.908], [9.196, 7.953, 7.454], [1.437, 8.235, 7.378], [8.808, 0.539, 12.275], [0.658, 10.056, 15.031], [1.13, 8.447, 18.998], [2.878, 0.917, 22.197], [1.126, 7.316, 22.621], [2.014, 4.629, 16.575], [2.882, 10.164, 20.613], [2.604, 9.935, 16.887], [6.379, 10.171, 20.609], [9.877, 0.918, 22.195], [6.379, 7.644, 20.81], [9.832, 8.287, 17.947], [6.378, 0.921, 22.194], [7.637, 1.076, 18.292], [10.036, 6.187, 17.857], [6.378, 2.394, 20.804], [9.644, 8.784, 14.536], [8.129, 8.758, 21.093], [8.129, 4.875, 22.566], [6.378, 6.17, 22.198], [1.13, 3.503, 21.095], [4.63, 4.875, 22.57], [1.04, 3.809, 19.023], [7.709, 5.375, 15.262], [2.247, 8.728, 15.008], [3.935, 0.13, 11.616], [3.139, 6.342, 18.334], [8.416, 1.721, 15.241], [8.847, 8.64, 16.257], [1.128, 4.873, 22.566], [9.879, 7.639, 20.8], [5.8, 9.605, 16.455], [8.132, 7.318, 22.62], [5.694, 0.772, 14.136], [8.129, 3.508, 21.092], [2.878, 7.636, 20.807], [8.123, 8.862, 18.928], [4.627, 8.756, 21.097], [9.477, 1.281, 18.82], [8.129, 10.126, 22.568], [1.127, 10.123, 22.564], [6.712, 6.792, 16.169], [2.878, 2.386, 20.805], [6.546, 6.274, 13.314], [4.687, 8.801, 18.949], [4.626, 7.316, 22.625], [6.39, 2.864, 17.888], [9.88, 2.389, 20.806], [7.165, 4.302, 16.815], [4.688, 3.64, 18.801], [2.893, 4.49, 18.438], [4.628, 3.507, 21.095], [4.522, 0.829, 16.042], [10.418, 10.351, 17.804], [1.167, 0.886, 16.431], [2.878, 6.167, 22.198], [6.378, 4.922, 20.611], [4.628, 2.066, 22.621], [4.63, 10.125, 22.57], [5.412, 7.958, 15.486], [8.127, 2.068, 22.619], [9.876, 10.167, 20.61], [2.902, 2.048, 16.343], [6.313, 9.946, 18.44], [9.879, 4.916, 20.609], [1.128, 2.065, 22.624], [1.17, 5.42, 14.258], [2.92, 8.262, 18.158], [8.564, 10.024, 13.497], [9.878, 6.169, 22.192], [5.132, 1.014, 18.043], [1.129, 8.753, 21.092], [2.881, 4.915, 20.614], [9.84, 4.616, 18.715], [3.606, 7.671, 16.152], [7.051, 3.964, 13.98], [6.826, 4.87, 12.703], [9.791, 3.429, 11.462], [10.336, 2.266, 17.327], [6.37, 8.703, 11.85], [0.914, 7.672, 16.301], [3.5, 3.653, 13.847], [2.254, 3.488, 15.122], [3.465, 10.227, 14.514], [0.804, 2.357, 14.908], [9.681, 2.877, 15.607], [5.764, 2.387, 16.021], [4.766, 10.08, 13.079], [0.617, 5.81, 16.127], [8.456, 3.373, 18.959], [5.915, 7.518, 12.708], [6.882, 2.164, 14.401]]}, "run_times": ["melt and quench of 2 cells with the learned potential PET-MAD, 64 runs (163 atoms): 2,956 to 6,486 s each on 4 vCPUs (AMD EPYC).", "r²SCAN relaxation, 128 runs (163 atoms): 114 to 1,093 s each on 16 vCPUs (AMD EPYC, Intel Xeon).", "HSE06 single point, 4 runs (163 atoms): 380 to 1,127 s each on 16 vCPUs (AMD EPYC, Intel Xeon)."]}